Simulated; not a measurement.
{"property": "XPS core-level shifts at a defect", "host": "zinc-blende GaAs", "formula": "GaAs", "space_group": "F-43m", "defect": "Au on a site of Ga", "symbol": "Au_Ga(-2)", "charge": -2, "series": ["Core-level shifts of the host's atoms around a guest on a site of Ga in zinc-blende GaAs"], "method": "Every value is calculated by DFT, and not measured, in the plane-wave PAW program VASP 6.6.1. The cell has 216 sites, on a lattice from r²SCAN in our DFT code, with one mean-value k-point, a cutoff of 410 eV, a finer grid for the density than usual and the PAW files As_GW, Au and Ga_GW. The Ga that gets a hole has Ga_d_GW instead, whose d shell is in the valence, both with the hole and without, but not in the relaxation or the table of atoms. The start is the lowest state of this charge in an earlier search of many sites, shapes and spins, in r²SCAN and HSE06. Its relaxation is in the meta-GGA r²SCAN, as a closed shell. That state's bonds, charges and core levels are used to choose at most three atoms, within 5.5 Å of the defect. On that structure, r²SCAN, the screened hybrid HSE06 and the GGA PBEsol give each one's binding energy as the difference of two total energies (ΔSCF), without and with a whole core hole. Its electron leaves the cell, the valence electrons relax, and the atoms and the other core electrons are held. The hole has no spin, and there is no spin–orbit coupling. Such an energy holds a constant of the PAW file, so only its shift is given, from a reference in the same supercell. Our own code aligns each cell with the perfect one by its far atoms' core levels, and takes out the potential of a charged defect's images, as Kumagai and Oba's point charges (Phys. Rev. B 89, 195205) in the crystal's calculated static permittivity. Bader charges are from critic2, with the smooth valence density summed in the whole density's basins, so they can differ from all-electron ones. The warm-ups start from neutral atoms' density, which in a charged cell draws a harmless warning from VASP's mixer (BRMIX).", "definitions": "A positive shift is to a higher binding energy. It's that between two peaks of one sample, with one Fermi level, in the limit of few defects. A defect that moves the Fermi level also moves all the peaks together, which isn't counted. A charged defect's own potential is counted, with no screening by free carriers or by a nearby defect of the other sign. The initial-state part is from the Kohn–Sham core level in the ground state, and the screening part is the rest, which is negative where the electrons screen the hole better than at the reference. The final state is the one that an SCF with a closed shell reached, and there are no satellites, widths or intensities. Few atoms lie beside a dilute defect, so a shift doesn't show that its peak could be seen. A small v is a vacancy.", "lab_check": "This method missed its lab check, whose mark was a mean miss of 25%. On 36 shifts of a host's atom with one or two known bonds changed, r²SCAN's mean miss was 0.63 eV, or 56% of the measured shifts' mean size (59% in HSE06 and 52% in PBEsol). Of the 34 that were measured at 0.3 eV or more, it gave 33 the right sign and 1 almost no shift, but it gave the smaller shift of Si–H in silicon the wrong sign. All are lines of O, C, Si, Ge or As, so no metal's line was checked, and none was measured at a lone defect in a bulk crystal. They are of the same bond at a surface, at an interface or in a film, where its strain, screening and charge differ. Our shift was too large in 13 of the 14 where our defect was charged (mostly O–H), and too small in 15 of the 22 where it was neutral. On 6 shifts between two forms of a guest, mostly in heavily doped or implanted samples, r²SCAN's mean miss was 2.55 eV (89%), with every sign right. Most of that miss is from two shifts in SiO₂ between forms of opposite charge, which it made about 2.5 times too large.", "known_error": "In our tests in r²SCAN, a cell about twice as large moved 35 shifts at 16 charged defects by a mean 0.02 eV (1.5% of their mean size) and at most 0.08, and 12 shifts at 6 neutral ones by a mean 0.04 eV (6%) and at most 0.15, at a deep defect in silicon. A cutoff of 600 eV with harder PAW files for the light elements moved 20 shifts by a mean 0.01 eV (0.7%). Like atoms' core levels in the perfect cells differ by up to 0.04 eV, and mostly by under 0.01, so a shift of under 0.1 eV means little. Searching 47 defects again, with three times the random moves, found a state that was over 0.1 eV lower at 5 of their 154 stable charges (3%), all in oxides.", "notes": ["Au's own line isn't given, as this defect is the reference for Au's other forms in this crystal.", "With one k-point, atoms that should be alike beside a deep defect in silicon can differ in their places and shifts, and the most shifted of them is the one given. This host's narrow gap probably gives it the same error.", "This PAW file for As freezes the shallow 3d shell that holds the hole, which can put its shifts off, above all beside O or F. "], "lines": [{"line": "As 3d", "atom": "As2", "which": "the As whose bonds the defect changes most, or one of several such, which is on or near a site of its own, 2.5 Å from the nearest part of the defect", "neighbours_in_r²SCAN": "3 Ga at 2.41 Å and 1 Au at 2.48 Å", "Bader_charge_in_r²SCAN_e": -0.48, "against": "the line of As in the perfect crystal", "shift_eV": {"r²SCAN": -0.87, "HSE06": -0.91, "PBEsol": -0.79}, "agreement_between_methods": "The three methods agree on the sign. They span 0.12 eV, or 14% of their mean size.", "parts_in_r²SCAN_eV": {"initial_state": -0.83, "screening": -0.04}, "alignment_and_images_included_in_r²SCAN_eV": -0.32, "reference_sites_in_r²SCAN": [{"neighbours": "4 Ga at 2.45 Å", "Bader_charge_e": -0.67}]}, {"line": "Ga 2p", "atom": "Ga11", "which": "of the Ga at and around the defect, the one with the largest initial-state shift, which is on or near a site of its own, 4.0 Å from the nearest part of the defect", "neighbours_in_r²SCAN": "4 As at 2.41 to 2.47 Å", "Bader_charge_in_r²SCAN_e": 0.65, "against": "the line of Ga in the perfect crystal", "shift_eV": {"r²SCAN": -0.58, "HSE06": -0.59, "PBEsol": -0.54}, "agreement_between_methods": "The three methods agree on the sign. They span 0.05 eV, or 9% of their mean size.", "parts_in_r²SCAN_eV": {"initial_state": -0.55, "screening": -0.03}, "alignment_and_images_included_in_r²SCAN_eV": -0.32, "reference_sites_in_r²SCAN": [{"neighbours": "4 As at 2.45 Å", "Bader_charge_e": 0.67}]}], "structure_in_r²SCAN": {"shape": "One Au lies on a 4-fold site of Ga, with 4 As at 2.48 to 2.49 Å.", "largest_force_eV_per_Å": 0.03, "triplet_above_the_closed_shell_at_this_structure_and_k_point_eV": 1.15, "nearest_and_most_shifted_atoms": {"columns": "atom, x, y and z (Å from the defect's middle), Bader charge (e), and initial-state shift (eV; As 3d and Ga 2p) from its own site in the perfect crystal, or for one of the defect's own atoms from its reference. The initial-state shifts of Ga are rough here, with the d shell frozen, which has moved them by up to 0.6 eV, or more than their size", "rows": ["Au1 0.000 0.000 0.000 -0.33 –", "As2 -1.434 1.435 -1.435 -0.48 -0.83", "As3 -1.436 -1.438 1.438 -0.49 -0.85", "As4 1.438 1.437 1.438 -0.49 -0.85", "As5 1.439 -1.437 -1.437 -0.49 -0.85", "Ga6 -2.822 0.044 -2.822 +0.66 -0.59", "Ga7 -2.821 2.823 -0.044 +0.66 -0.59", "Ga8 -0.043 2.823 -2.822 +0.66 -0.59", "Ga9 -0.048 -2.827 2.827 +0.65 -0.59", "Ga10 2.828 0.049 2.826 +0.65 -0.59", "Ga11 2.828 -2.826 -0.049 +0.65 -0.59", "Ga12 -2.824 -2.831 0.055 +0.66 -0.58", "Ga13 0.056 -2.831 -2.825 +0.66 -0.58", "Ga14 0.056 2.825 2.832 +0.66 -0.58", "Ga15 -2.825 -0.055 2.832 +0.66 -0.58", "Ga16 2.833 -0.055 -2.825 +0.66 -0.58"]}, "primitive_cell_Å": ["2.8340 -2.8341 0.0000", "-2.8340 0.0000 -2.8340", "2.8340 2.8341 0.0000"], "supercell_matrix": [[3, 6, 3], [3, 0, 3], [3, 0, -3]], "nearest_image_Å": 17}, "run_times": ["r²SCAN relaxation in VASP, with core levels and a triplet's single point (216 atoms): 1,317 s on 16 vCPUs (AMD EPYC).", "r²SCAN relaxation of the perfect cell in VASP, with core levels (216 atoms): 655 s on 16 vCPUs (AMD EPYC).", "r²SCAN single point in VASP, and its Bader charges in critic2, 2 runs (216 atoms): 907 to 976 s each on 16 vCPUs (AMD EPYC).", "r²SCAN single points without a core hole and with each, in VASP, from a semilocal warm-up, 4 runs (216 atoms): 730 to 1,392 s each on 16 vCPUs (AMD EPYC).", "HSE06 single point without a core hole, in VASP, from a semilocal warm-up, 4 runs (216 atoms): 1,531 to 2,614 s each on 16 vCPUs (AMD EPYC).", "HSE06 single point with a core hole, in VASP, from a semilocal warm-up, 4 runs (216 atoms): 1,613 to 2,796 s each on 16 vCPUs (AMD EPYC, Intel Xeon).", "PBEsol single points without a core hole and with each, in VASP, from a semilocal warm-up, 4 runs (216 atoms): 564 to 783 s each on 16 vCPUs (AMD EPYC, Intel Xeon).", "PBEsol single point without a core hole, in VASP, from a semilocal warm-up (216 atoms): 140 s on 16 vCPUs (Intel Xeon)."]}